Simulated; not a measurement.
{"material": "amorphous Ta₀.₆P₀.₄O₂.₅ on GaN", "family": "amorphous insulators on GaN and silicon carbide", "design": {"channel": "GaN", "host": "Ta", "guest": "P", "share": 0.4, "nitrogen": 0}, "what": "one periodic stack of amorphous Ta₀.₆P₀.₄O₂.₅ and GaN(0001), with two interfaces", "formula": "Ga120Ta18H18N120O84P12", "method": "Quenched from the melt with the learned potential PET-MAD, and partly relaxed in r²SCAN with the channel's inner planes held. The barriers use this stack's line-up, HSE06 edges for the channel, and dielectric-dependent PBE0 edges for the vibrating glass. The channel is two mirrored halves, whose backs are capped with hydrogen and face each other across a gap.", "check_against_measurements": {"summary": "Barriers for holes were compared with 18 photoemission values from three groups, mostly of simple oxides on GaN. A change of insulator within one group's values was 0.63 eV off, against 1.03 eV for predicting no change, but among the metal oxides alone it was hardly better than predicting no change. Barriers for electrons failed the same check (1.6 eV off, no better than no change), and oxynitrides, the interface's own dipole and the other properties are unchecked.", "properties": {"barrier for holes": {"bar": "missed, with an error in a change of 0.63 eV, where 0.5 was allowed and predicting no change gives 1.03", "least_change_taken_as_resolved": "0.65 eV"}}, "failed": {"barrier for electrons": "an error in a change of 1.63 eV, against a bar of 0.50 and 1.60 for predicting no change"}}, "known_limit": "Against 12 measured cases on GaN and SiC, ten of this method's conduction edges were within about 0.8 eV, as often high as low. MgO's was about 3 eV too low, and that of an oxide of Al and Ti 1.5 eV too high. So a change in the barrier for electrons between insulators was no better than predicting none.", "caveats": ["By our own rule, a cell is partly crystallised if its cations' strongest Bragg peak is over half a perfect crystal's. Glassy ones have 0.15 to 0.4 of it, and some lie between.", "The hybrid's gaps of these glasses can miss those of real films by about 2 eV either way. Silica's is 9.9 eV against a measured 8.9 (Afanas'ev and Stesmans, 2000), and MgO's barriers on GaN are 2.3 eV for holes and 0.1 for electrons, against a measured 1.2 and 2.8 (Supardan and colleagues, 2019)."], "against_photoemission": "This very pair wasn't compared. In the check's Ta₂O₅ on GaN, the insulator's conduction edge over the channel's valence edge is 0.78 eV above one group's measured value, and the barrier for holes is 0.44 eV above one group's measured value. This design may miss by another amount.", "quench_ps": 13.8, "partly_crystallised": false, "strongest_bragg_peak_of_the_cations": 0.39, "barriers_ev": {"electrons": 1.906, "holes": 1.247}, "r2scan_gap_at_one_k_point_ev": 2.201, "largest_force_left_ev_angstrom": 0.076, "structure_from_learned_potential": {"lattice_angstrom": [[9.567, 5.524, 0.0], [-9.567, 5.524, 0.0], [0.0, 0.0, 47.55]], "sites_fractional": [["Ga", 0.0031, 0.4993, 0.5921], ["Ga", 0.1678, 0.8358, 0.5898], ["Ga", 0.9924, 0.9945, 0.5901], ["Ga", 0.1696, 0.3364, 0.5928], ["Ga", 0.3351, 0.6697, 0.5844], ["Ga", 0.3355, 0.1728, 0.5911], ["Ga", 0.5053, 0.5059, 0.5919], ["Ga", 0.6672, 0.836, 0.5868], ["Ga", 0.5012, 0.0028, 0.5895], ["Ga", 0.6664, 0.3459, 0.5888], ["Ga", 0.8429, 0.665, 0.587], ["Ga", 0.8313, 0.17, 0.5905], ["N", 0.1637, 0.6671, 0.5764], ["N", 0.3349, 0.0053, 0.5774], ["N", 0.1625, 0.1647, 0.5791], ["N", 0.3356, 0.4996, 0.5765], ["N", 0.5042, 0.8394, 0.5742], ["N", 0.4959, 0.3375, 0.5757], ["N", 0.6724, 0.6685, 0.5772], ["N", 0.8334, 0.0043, 0.5759], ["N", 0.6661, 0.175, 0.5771], ["N", 0.8408, 0.4971, 0.5747], ["N", 0.0046, 0.8383, 0.5754], ["N", 0.0027, 0.3329, 0.5778], ["Ga", 0.1642, 0.6661, 0.5353], ["Ga", 0.3337, 0.0012, 0.536], ["Ga", 0.1662, 0.1667, 0.5366], ["Ga", 0.3335, 0.498, 0.5355], ["Ga", 0.5011, 0.8351, 0.534], ["Ga", 0.4992, 0.3338, 0.5353], ["Ga", 0.6665, 0.6656, 0.5355], ["Ga", 0.8342, 0.0014, 0.5351], ["Ga", 0.6669, 0.1682, 0.5359], ["Ga", 0.8347, 0.4986, 0.5347], ["Ga", 0.0012, 0.8347, 0.5349], ["Ga", 0.0008, 0.3336, 0.5364], ["N", 0.0, 0.5, 0.522], ["N", 0.1667, 0.8333, 0.522], ["N", 0.0, 0.0, 0.522], ["N", 0.1667, 0.3333, 0.522], ["N", 0.3333, 0.6667, 0.522], ["N", 0.3333, 0.1667, 0.522], ["N", 0.5, 0.5, 0.522], ["N", 0.6667, 0.8333, 0.522], ["N", 0.5, 0.0, 0.522], ["N", 0.6667, 0.3333, 0.522], ["N", 0.8333, 0.6667, 0.522], ["N", 0.8333, 0.1667, 0.522], ["Ga", 0.0, 0.5, 0.4808], ["Ga", 0.1667, 0.8333, 0.4808], ["Ga", 0.0, 0.0, 0.4808], ["Ga", 0.1667, 0.3333, 0.4808], ["Ga", 0.3333, 0.6667, 0.4808], ["Ga", 0.3333, 0.1667, 0.4808], ["Ga", 0.5, 0.5, 0.4808], ["Ga", 0.6667, 0.8333, 0.4808], ["Ga", 0.5, 0.0, 0.4808], ["Ga", 0.6667, 0.3333, 0.4808], ["Ga", 0.8333, 0.6667, 0.4808], ["Ga", 0.8333, 0.1667, 0.4808], ["N", 0.1667, 0.6667, 0.4674], ["N", 0.3333, 1.0, 0.4674], ["N", 0.1667, 0.1667, 0.4674], ["N", 0.3333, 0.5, 0.4674], ["N", 0.5, 0.8333, 0.4674], ["N", 0.5, 0.3333, 0.4674], ["N", 0.6667, 0.6667, 0.4674], ["N", 0.8333, 1.0, 0.4674], ["N", 0.6667, 0.1667, 0.4674], ["N", 0.8333, 0.5, 0.4674], ["N", 0.0, 0.8333, 0.4674], ["N", 1.0, 0.3333, 0.4674], ["Ga", 0.1667, 0.6667, 0.4262], ["Ga", 0.3333, 1.0, 0.4262], ["Ga", 0.1667, 0.1667, 0.4262], ["Ga", 0.3333, 0.5, 0.4262], ["Ga", 0.5, 0.8333, 0.4262], ["Ga", 0.5, 0.3333, 0.4262], ["Ga", 0.6667, 0.6667, 0.4262], ["Ga", 0.8333, 1.0, 0.4262], ["Ga", 0.6667, 0.1667, 0.4262], ["Ga", 0.8333, 0.5, 0.4262], ["Ga", 0.0, 0.8333, 0.4262], ["Ga", 1.0, 0.3333, 0.4262], ["N", 0.0, 0.5, 0.4127], ["N", 0.1667, 0.8333, 0.4127], ["N", 0.0, 0.0, 0.4127], ["N", 0.1667, 0.3333, 0.4127], ["N", 0.3333, 0.6667, 0.4127], ["N", 0.3333, 0.1667, 0.4127], ["N", 0.5, 0.5, 0.4127], ["N", 0.6667, 0.8333, 0.4127], ["N", 0.5, 0.0, 0.4127], ["N", 0.6667, 0.3333, 0.4127], ["N", 0.8333, 0.6667, 0.4127], ["N", 0.8333, 0.1667, 0.4127], ["Ga", 0.0, 0.5, 0.3716], ["Ga", 0.1667, 0.8333, 0.3716], ["Ga", 0.0, 0.0, 0.3716], ["Ga", 0.1667, 0.3333, 0.3716], ["Ga", 0.3333, 0.6667, 0.3716], ["Ga", 0.3333, 0.1667, 0.3716], ["Ga", 0.5, 0.5, 0.3716], ["Ga", 0.6667, 0.8333, 0.3716], ["Ga", 0.5, 0.0, 0.3716], ["Ga", 0.6667, 0.3333, 0.3716], ["Ga", 0.8333, 0.6667, 0.3716], ["Ga", 0.8333, 0.1667, 0.3716], ["N", 0.1667, 0.6667, 0.3581], ["N", 0.3333, 1.0, 0.3581], ["N", 0.1667, 0.1667, 0.3581], ["N", 0.3333, 0.5, 0.3581], ["N", 0.5, 0.8333, 0.3581], ["N", 0.5, 0.3333, 0.3581], ["N", 0.6667, 0.6667, 0.3581], ["N", 0.8333, 1.0, 0.3581], ["N", 0.6667, 0.1667, 0.3581], ["N", 0.8333, 0.5, 0.3581], ["N", 0.0, 0.8333, 0.3581], ["N", 1.0, 0.3333, 0.3581], ["H", 0.3333, 1.0, 0.3367], ["H", 0.1667, 0.1667, 0.3367], ["H", 0.3333, 0.5, 0.3367], ["H", 0.5, 0.8333, 0.3367], ["H", 0.6667, 0.6667, 0.3367], ["H", 0.6667, 0.1667, 0.3367], ["H", 0.8333, 0.5, 0.3367], ["H", 0.0, 0.8333, 0.3367], ["H", 1.0, 0.3333, 0.3367], ["Ga", 0.0, 0.5051, 0.0014], ["Ga", 0.1643, 0.8374, 0.0004], ["Ga", 0.0002, 0.0025, 0.002], ["Ga", 0.1669, 0.3374, 0.9995], ["Ga", 0.3351, 0.6729, 0.9994], ["Ga", 0.335, 0.171, 0.001], ["Ga", 0.5002, 0.5012, 0.0007], ["Ga", 0.6663, 0.8378, 0.0005], ["Ga", 0.4985, 0.0023, 1.0], ["Ga", 0.6644, 0.3359, 0.001], ["Ga", 0.8355, 0.6733, 0.0002], ["Ga", 0.8321, 0.1696, 0.0003], ["N", 0.1677, 0.6716, 0.0131], ["N", 0.332, 0.0027, 0.0133], ["N", 0.1676, 0.1717, 0.0131], ["N", 0.3335, 0.504, 0.0125], ["N", 0.5002, 0.8368, 0.0145], ["N", 0.4998, 0.3363, 0.0154], ["N", 0.6666, 0.67, 0.0128], ["N", 0.8333, 0.0042, 0.0135], ["N", 0.666, 0.1696, 0.0133], ["N", 0.832, 0.504, 0.0131], ["N", 0.9995, 0.836, 0.0155], ["N", 0.9999, 0.3364, 0.0139], ["Ga", 0.1675, 0.6677, 0.0544], ["Ga", 0.3333, 0.0002, 0.0544], ["Ga", 0.1672, 0.1677, 0.0545], ["Ga", 0.3334, 0.5007, 0.0541], ["Ga", 0.4999, 0.8337, 0.0547], ["Ga", 0.5001, 0.3337, 0.0553], ["Ga", 0.6669, 0.6672, 0.0543], ["Ga", 0.8331, 0.0005, 0.0547], ["Ga", 0.6665, 0.1668, 0.0545], ["Ga", 0.833, 0.5007, 0.0545], ["Ga", 0.0001, 0.8333, 0.0554], ["Ga", 0.0002, 0.3334, 0.0546], ["N", 0.0, 0.5, 0.0681], ["N", 0.1667, 0.8333, 0.0681], ["N", 0.0, 0.0, 0.0681], ["N", 0.1667, 0.3333, 0.0681], ["N", 0.3333, 0.6667, 0.0681], ["N", 0.3333, 0.1667, 0.0681], ["N", 0.5, 0.5, 0.0681], ["N", 0.6667, 0.8333, 0.0681], ["N", 0.5, 0.0, 0.0681], ["N", 0.6667, 0.3333, 0.0681], ["N", 0.8333, 0.6667, 0.0681], ["N", 0.8333, 0.1667, 0.0681], ["Ga", 0.0, 0.5, 0.1092], ["Ga", 0.1667, 0.8333, 0.1092], ["Ga", 0.0, 0.0, 0.1092], ["Ga", 0.1667, 0.3333, 0.1092], ["Ga", 0.3333, 0.6667, 0.1092], ["Ga", 0.3333, 0.1667, 0.1092], ["Ga", 0.5, 0.5, 0.1092], ["Ga", 0.6667, 0.8333, 0.1092], ["Ga", 0.5, 0.0, 0.1092], ["Ga", 0.6667, 0.3333, 0.1092], ["Ga", 0.8333, 0.6667, 0.1092], ["Ga", 0.8333, 0.1667, 0.1092], ["N", 0.1667, 0.6667, 0.1227], ["N", 0.3333, 1.0, 0.1227], ["N", 0.1667, 0.1667, 0.1227], ["N", 0.3333, 0.5, 0.1227], ["N", 0.5, 0.8333, 0.1227], ["N", 0.5, 0.3333, 0.1227], ["N", 0.6667, 0.6667, 0.1227], ["N", 0.8333, 1.0, 0.1227], ["N", 0.6667, 0.1667, 0.1227], ["N", 0.8333, 0.5, 0.1227], ["N", 0.0, 0.8333, 0.1227], ["N", 1.0, 0.3333, 0.1227], ["Ga", 0.1667, 0.6667, 0.1639], ["Ga", 0.3333, 1.0, 0.1639], ["Ga", 0.1667, 0.1667, 0.1639], ["Ga", 0.3333, 0.5, 0.1639], ["Ga", 0.5, 0.8333, 0.1639], ["Ga", 0.5, 0.3333, 0.1639], ["Ga", 0.6667, 0.6667, 0.1639], ["Ga", 0.8333, 1.0, 0.1639], ["Ga", 0.6667, 0.1667, 0.1639], ["Ga", 0.8333, 0.5, 0.1639], ["Ga", 0.0, 0.8333, 0.1639], ["Ga", 1.0, 0.3333, 0.1639], ["N", 0.0, 0.5, 0.1773], ["N", 0.1667, 0.8333, 0.1773], ["N", 0.0, 0.0, 0.1773], ["N", 0.1667, 0.3333, 0.1773], ["N", 0.3333, 0.6667, 0.1773], ["N", 0.3333, 0.1667, 0.1773], ["N", 0.5, 0.5, 0.1773], ["N", 0.6667, 0.8333, 0.1773], ["N", 0.5, 0.0, 0.1773], ["N", 0.6667, 0.3333, 0.1773], ["N", 0.8333, 0.6667, 0.1773], ["N", 0.8333, 0.1667, 0.1773], ["Ga", 0.0, 0.5, 0.2185], ["Ga", 0.1667, 0.8333, 0.2185], ["Ga", 0.0, 0.0, 0.2185], ["Ga", 0.1667, 0.3333, 0.2185], ["Ga", 0.3333, 0.6667, 0.2185], ["Ga", 0.3333, 0.1667, 0.2185], ["Ga", 0.5, 0.5, 0.2185], ["Ga", 0.6667, 0.8333, 0.2185], ["Ga", 0.5, 0.0, 0.2185], ["Ga", 0.6667, 0.3333, 0.2185], ["Ga", 0.8333, 0.6667, 0.2185], ["Ga", 0.8333, 0.1667, 0.2185], ["N", 0.1667, 0.6667, 0.2319], ["N", 0.3333, 1.0, 0.2319], ["N", 0.1667, 0.1667, 0.2319], ["N", 0.3333, 0.5, 0.2319], ["N", 0.5, 0.8333, 0.2319], ["N", 0.5, 0.3333, 0.2319], ["N", 0.6667, 0.6667, 0.2319], ["N", 0.8333, 1.0, 0.2319], ["N", 0.6667, 0.1667, 0.2319], ["N", 0.8333, 0.5, 0.2319], ["N", 0.0, 0.8333, 0.2319], ["N", 1.0, 0.3333, 0.2319], ["H", 0.3333, 1.0, 0.2534], ["H", 0.1667, 0.1667, 0.2534], ["H", 0.3333, 0.5, 0.2534], ["H", 0.5, 0.8333, 0.2534], ["H", 0.6667, 0.6667, 0.2534], ["H", 0.6667, 0.1667, 0.2534], ["H", 0.8333, 0.5, 0.2534], ["H", 0.0, 0.8333, 0.2534], ["H", 1.0, 0.3333, 0.2534], ["O", 0.7809, 0.2744, 0.7206], ["O", 0.8284, 0.9752, 0.7779], ["O", 0.6684, 0.841, 0.6268], ["O", 0.9451, 0.0801, 0.7332], ["O", 0.025, 0.4538, 0.6954], ["Ta", 0.4259, 0.6695, 0.6528], ["O", 0.986, 0.3725, 0.905], ["O", 0.3593, 0.7075, 0.6217], ["O", 0.5038, 0.4706, 0.9622], ["O", 0.3192, 0.1774, 0.8021], ["O", 0.0376, 0.2441, 0.6767], ["O", 0.4833, 0.5443, 0.6316], ["O", 0.6974, 0.4321, 0.7715], ["O", 0.5272, 0.8347, 0.6717], ["O", 0.795, 0.4105, 0.6663], ["O", 0.186, 0.9683, 0.8455], ["Ta", 0.5087, 0.8468, 0.9424], ["Ta", 0.6582, 0.0269, 0.6526], ["O", 0.9346, 0.2682, 0.8553], ["O", 0.9122, 0.2377, 0.7648], ["O", 0.9285, 0.7181, 0.8041], ["O", 0.2189, 0.9134, 0.7965], ["O", 0.1316, 0.8462, 0.9622], ["Ta", 0.4171, 0.2759, 0.8822], ["O", 0.6498, 0.6556, 0.7914], ["Ta", 0.1027, 0.1913, 0.7084], ["O", 0.2206, 0.8584, 0.8947], ["O", 0.8333, 0.8601, 0.8271], ["P", 0.5041, 0.8999, 0.8393], ["O", 0.9642, 0.995, 0.8715], ["P", 1.0, 0.8495, 0.952], ["O", 0.1295, 0.7204, 0.8339], ["O", 0.9307, 0.9264, 0.6278], ["O", 0.6051, 0.0401, 0.8573], ["O", 0.2415, 0.1824, 0.7384], ["O", 0.6639, 0.4443, 0.6207], ["O", 0.5721, 0.8948, 0.8137], ["P", 0.7998, 0.8679, 0.646], ["O", 0.6542, 0.8524, 0.962], ["O", 0.82, 0.681, 0.7516], ["O", 0.867, 0.7155, 0.9619], ["O", 0.7259, 0.7793, 0.8752], ["O", 0.4782, 0.1976, 0.7073], ["P", 0.6, 0.0974, 0.8873], ["O", 0.2833, 0.9882, 0.7448], ["O", 0.2331, 0.648, 0.6668], ["O", 0.3671, 0.206, 0.9627], ["O", 0.4553, 0.7796, 0.861], ["O", 0.727, 0.4807, 0.719], ["Ta", 0.6643, 0.3134, 0.6959], ["O", 0.9412, 0.7689, 0.8641], ["O", 0.4705, 0.4753, 0.8837], ["Ta", 0.391, 0.3627, 0.6556], ["O", 0.5009, 0.3331, 0.92], ["Ta", 0.8471, 0.8019, 0.785], ["O", 0.8473, 0.1959, 0.9612], ["O", 0.3622, 0.2288, 0.6289], ["O", 0.0262, 0.47, 0.631], ["O", 0.3577, 0.7023, 0.9614], ["O", 0.9732, 0.6815, 0.6733], ["O", 0.9182, 0.4636, 0.8109], ["P", 0.5011, 0.3361, 0.952], ["O", 0.1459, 0.3446, 0.9605], ["O", 0.4935, 0.7136, 0.9119], ["O", 0.518, 0.9997, 0.6276], ["O", 0.2882, 0.2479, 0.6863], ["O", 0.8925, 0.4714, 0.8691], ["O", 0.1222, 0.3493, 0.7296], ["O", 0.1972, 0.3589, 0.6317], ["O", 0.2722, 0.9162, 0.6869], ["Ta", 0.782, 0.5591, 0.6504], ["O", 0.4792, 0.4186, 0.8069], ["P", 0.8974, 0.3375, 0.8766], ["O", 0.9099, 0.654, 0.6219], ["O", 0.7438, 0.2337, 0.8911], ["P", 0.9408, 0.1151, 0.7653], ["P", 0.7876, 0.5273, 0.7495], ["O", 0.246, 0.136, 0.894], ["Ta", 0.156, 0.7696, 0.6632], ["O", 0.097, 0.0145, 0.6991], ["P", 0.3921, 0.2832, 0.825], ["Ta", 0.9952, 0.348, 0.9447], ["Ta", 0.9636, 0.3829, 0.7326], ["P", 0.8686, 0.8577, 0.8577], ["O", 0.3746, 0.9218, 0.8356], ["O", 0.8049, 0.1477, 0.6286], ["O", 0.6432, 0.1428, 0.6776], ["Ta", 0.5312, 0.6659, 0.8772], ["O", 0.0817, 0.1567, 0.7796], ["O", 0.4953, 0.9883, 0.962], ["O", 0.0, 0.8628, 0.9202], ["O", 0.9972, 0.4953, 0.9624], ["O", 0.8012, 0.9681, 0.6679], ["O", 0.3212, 0.4926, 0.6738], ["P", 0.2196, 0.8756, 0.8269], ["Ta", 0.1982, 0.0583, 0.7714], ["O", 0.7094, 0.5456, 0.8334], ["O", 0.3012, 0.2941, 0.8478], ["Ta", 0.9178, 0.5846, 0.833], ["O", 0.0014, 0.981, 0.9637], ["O", 0.5253, 0.6176, 0.8362], ["Ta", 0.1198, 0.933, 0.886], ["O", 0.6338, 0.3362, 0.9625], ["O", 0.1865, 0.8492, 0.6284], ["O", 0.7549, 0.7231, 0.6587], ["O", 0.4938, 0.2611, 0.844], ["O", 0.022, 0.9134, 0.7654], ["P", 0.6003, 0.5651, 0.8175], ["O", 0.5815, 0.9909, 0.9092], ["Ta", 0.1105, 0.4303, 0.6608], ["O", 0.491, 0.1414, 0.8887], ["O", 0.9365, 0.5289, 0.7476], ["O", 0.5702, 0.421, 0.6717], ["Ta", 0.2847, 0.0664, 0.7098]]}, "structure_after_r2scan": {"lattice_angstrom": [[9.567, 5.524, 0.0], [-9.567, 5.524, 0.0], [0.0, 0.0, 47.55]], "sites_fractional": [["Ga", 0.0019, 0.4959, 0.5926], ["Ga", 0.1672, 0.8326, 0.5899], ["Ga", 0.9917, 0.9911, 0.5902], ["Ga", 0.1683, 0.3329, 0.5926], ["Ga", 0.3343, 0.6673, 0.5847], ["Ga", 0.3352, 0.1699, 0.5913], ["Ga", 0.5023, 0.5024, 0.5917], ["Ga", 0.6666, 0.8327, 0.587], ["Ga", 0.5011, 0.9996, 0.5897], ["Ga", 0.6668, 0.3415, 0.5889], ["Ga", 0.8421, 0.6619, 0.5874], ["Ga", 0.8309, 0.1662, 0.5907], ["N", 0.1631, 0.664, 0.5765], ["N", 0.3347, 0.0025, 0.5776], ["N", 0.1622, 0.1616, 0.579], ["N", 0.3344, 0.4972, 0.5763], ["N", 0.5039, 0.8366, 0.5742], ["N", 0.4965, 0.3358, 0.576], ["N", 0.6712, 0.6649, 0.5772], ["N", 0.8329, 0.0009, 0.576], ["N", 0.6659, 0.1713, 0.5771], ["N", 0.8404, 0.4948, 0.5748], ["N", 0.004, 0.835, 0.5755], ["N", 0.0017, 0.3301, 0.5778], ["Ga", 0.164, 0.6656, 0.5354], ["Ga", 0.3337, 0.0009, 0.5361], ["Ga", 0.166, 0.1662, 0.5367], ["Ga", 0.3334, 0.4979, 0.5355], ["Ga", 0.5011, 0.8349, 0.5341], ["Ga", 0.4993, 0.3338, 0.5355], ["Ga", 0.6666, 0.6653, 0.5355], ["Ga", 0.8341, 0.0012, 0.5352], ["Ga", 0.6669, 0.1678, 0.536], ["Ga", 0.8348, 0.4985, 0.5348], ["Ga", 0.0011, 0.8343, 0.535], ["Ga", 0.0005, 0.3334, 0.5365], ["N", 0.0, 0.5, 0.522], ["N", 0.1667, 0.8333, 0.522], ["N", 0.0, 0.0, 0.522], ["N", 0.1667, 0.3333, 0.522], ["N", 0.3333, 0.6667, 0.522], ["N", 0.3333, 0.1667, 0.522], ["N", 0.5, 0.5, 0.522], ["N", 0.6667, 0.8333, 0.522], ["N", 0.5, 0.0, 0.522], ["N", 0.6667, 0.3333, 0.522], ["N", 0.8333, 0.6667, 0.522], ["N", 0.8333, 0.1667, 0.522], ["Ga", 0.0, 0.5, 0.4808], ["Ga", 0.1667, 0.8333, 0.4808], ["Ga", 0.0, 0.0, 0.4808], ["Ga", 0.1667, 0.3333, 0.4808], ["Ga", 0.3333, 0.6667, 0.4808], ["Ga", 0.3333, 0.1667, 0.4808], ["Ga", 0.5, 0.5, 0.4808], ["Ga", 0.6667, 0.8333, 0.4808], ["Ga", 0.5, 0.0, 0.4808], ["Ga", 0.6667, 0.3333, 0.4808], ["Ga", 0.8333, 0.6667, 0.4808], ["Ga", 0.8333, 0.1667, 0.4808], ["N", 0.1667, 0.6667, 0.4674], ["N", 0.3333, 1.0, 0.4674], ["N", 0.1667, 0.1667, 0.4674], ["N", 0.3333, 0.5, 0.4674], ["N", 0.5, 0.8333, 0.4674], ["N", 0.5, 0.3333, 0.4674], ["N", 0.6667, 0.6667, 0.4674], ["N", 0.8333, 1.0, 0.4674], ["N", 0.6667, 0.1667, 0.4674], ["N", 0.8333, 0.5, 0.4674], ["N", 0.0, 0.8333, 0.4674], ["N", 1.0, 0.3333, 0.4674], ["Ga", 0.1667, 0.6667, 0.4262], ["Ga", 0.3333, 1.0, 0.4262], ["Ga", 0.1667, 0.1667, 0.4262], ["Ga", 0.3333, 0.5, 0.4262], ["Ga", 0.5, 0.8333, 0.4262], ["Ga", 0.5, 0.3333, 0.4262], ["Ga", 0.6667, 0.6667, 0.4262], ["Ga", 0.8333, 1.0, 0.4262], ["Ga", 0.6667, 0.1667, 0.4262], ["Ga", 0.8333, 0.5, 0.4262], ["Ga", 0.0, 0.8333, 0.4262], ["Ga", 1.0, 0.3333, 0.4262], ["N", 0.0, 0.5, 0.4127], ["N", 0.1667, 0.8333, 0.4127], ["N", 0.0, 0.0, 0.4127], ["N", 0.1667, 0.3333, 0.4127], ["N", 0.3333, 0.6667, 0.4127], ["N", 0.3333, 0.1667, 0.4127], ["N", 0.5, 0.5, 0.4127], ["N", 0.6667, 0.8333, 0.4127], ["N", 0.5, 0.0, 0.4127], ["N", 0.6667, 0.3333, 0.4127], ["N", 0.8333, 0.6667, 0.4127], ["N", 0.8333, 0.1667, 0.4127], ["Ga", 0.0, 0.5, 0.3716], ["Ga", 0.1667, 0.8333, 0.3716], ["Ga", 0.0, 0.0, 0.3716], ["Ga", 0.1667, 0.3333, 0.3716], ["Ga", 0.3333, 0.6667, 0.3716], ["Ga", 0.3333, 0.1667, 0.3716], ["Ga", 0.5, 0.5, 0.3716], ["Ga", 0.6667, 0.8333, 0.3716], ["Ga", 0.5, 0.0, 0.3716], ["Ga", 0.6667, 0.3333, 0.3716], ["Ga", 0.8333, 0.6667, 0.3716], ["Ga", 0.8333, 0.1667, 0.3716], ["N", 0.1667, 0.6667, 0.3581], ["N", 0.3333, 1.0, 0.3581], ["N", 0.1667, 0.1667, 0.3581], ["N", 0.3333, 0.5, 0.3581], ["N", 0.5, 0.8333, 0.3581], ["N", 0.5, 0.3333, 0.3581], ["N", 0.6667, 0.6667, 0.3581], ["N", 0.8333, 1.0, 0.3581], ["N", 0.6667, 0.1667, 0.3581], ["N", 0.8333, 0.5, 0.3581], ["N", 0.0, 0.8333, 0.3581], ["N", 1.0, 0.3333, 0.3581], ["H", 0.3333, 1.0, 0.3367], ["H", 0.1667, 0.1667, 0.3367], ["H", 0.3333, 0.5, 0.3367], ["H", 0.5, 0.8333, 0.3367], ["H", 0.6667, 0.6667, 0.3367], ["H", 0.6667, 0.1667, 0.3367], ["H", 0.8333, 0.5, 0.3367], ["H", 0.0, 0.8333, 0.3367], ["H", 1.0, 0.3333, 0.3367], ["Ga", 0.9991, 0.5025, 0.001], ["Ga", 0.1636, 0.8353, 0.0003], ["Ga", 0.9992, 0.0, 0.0019], ["Ga", 0.1663, 0.3351, 0.9994], ["Ga", 0.3341, 0.67, 0.9996], ["Ga", 0.3343, 0.1687, 0.0009], ["Ga", 0.4994, 0.4982, 0.0], ["Ga", 0.6653, 0.835, 0.0005], ["Ga", 0.4977, 0.9994, 0.9996], ["Ga", 0.6636, 0.3335, 0.0008], ["Ga", 0.8343, 0.6705, 0.0005], ["Ga", 0.8311, 0.1671, 0.0005], ["N", 0.1665, 0.6693, 0.013], ["N", 0.3315, 0.0005, 0.0132], ["N", 0.1669, 0.1693, 0.013], ["N", 0.3333, 0.5013, 0.0125], ["N", 0.4996, 0.8344, 0.0145], ["N", 0.4993, 0.3343, 0.0152], ["N", 0.6652, 0.667, 0.0128], ["N", 0.8325, 0.0017, 0.0135], ["N", 0.6649, 0.1673, 0.0132], ["N", 0.8313, 0.5015, 0.013], ["N", 0.9989, 0.834, 0.0156], ["N", 0.9996, 0.3346, 0.0139], ["Ga", 0.1671, 0.6674, 0.0543], ["Ga", 0.3333, 1.0, 0.0543], ["Ga", 0.1671, 0.1675, 0.0544], ["Ga", 0.3334, 0.5003, 0.054], ["Ga", 0.4999, 0.8335, 0.0547], ["Ga", 0.5, 0.3336, 0.0552], ["Ga", 0.6664, 0.6666, 0.0542], ["Ga", 0.8329, 0.0002, 0.0546], ["Ga", 0.6661, 0.1664, 0.0544], ["Ga", 0.833, 0.5003, 0.0544], ["Ga", 0.0, 0.8332, 0.0554], ["Ga", 0.0002, 0.3334, 0.0546], ["N", 0.0, 0.5, 0.0681], ["N", 0.1667, 0.8333, 0.0681], ["N", 0.0, 0.0, 0.0681], ["N", 0.1667, 0.3333, 0.0681], ["N", 0.3333, 0.6667, 0.0681], ["N", 0.3333, 0.1667, 0.0681], ["N", 0.5, 0.5, 0.0681], ["N", 0.6667, 0.8333, 0.0681], ["N", 0.5, 0.0, 0.0681], ["N", 0.6667, 0.3333, 0.0681], ["N", 0.8333, 0.6667, 0.0681], ["N", 0.8333, 0.1667, 0.0681], ["Ga", 0.0, 0.5, 0.1092], ["Ga", 0.1667, 0.8333, 0.1092], ["Ga", 0.0, 0.0, 0.1092], ["Ga", 0.1667, 0.3333, 0.1092], ["Ga", 0.3333, 0.6667, 0.1092], ["Ga", 0.3333, 0.1667, 0.1092], ["Ga", 0.5, 0.5, 0.1092], ["Ga", 0.6667, 0.8333, 0.1092], ["Ga", 0.5, 0.0, 0.1092], ["Ga", 0.6667, 0.3333, 0.1092], ["Ga", 0.8333, 0.6667, 0.1092], ["Ga", 0.8333, 0.1667, 0.1092], ["N", 0.1667, 0.6667, 0.1227], ["N", 0.3333, 1.0, 0.1227], ["N", 0.1667, 0.1667, 0.1227], ["N", 0.3333, 0.5, 0.1227], ["N", 0.5, 0.8333, 0.1227], ["N", 0.5, 0.3333, 0.1227], ["N", 0.6667, 0.6667, 0.1227], ["N", 0.8333, 1.0, 0.1227], ["N", 0.6667, 0.1667, 0.1227], ["N", 0.8333, 0.5, 0.1227], ["N", 0.0, 0.8333, 0.1227], ["N", 1.0, 0.3333, 0.1227], ["Ga", 0.1667, 0.6667, 0.1639], ["Ga", 0.3333, 1.0, 0.1639], ["Ga", 0.1667, 0.1667, 0.1639], ["Ga", 0.3333, 0.5, 0.1639], ["Ga", 0.5, 0.8333, 0.1639], ["Ga", 0.5, 0.3333, 0.1639], ["Ga", 0.6667, 0.6667, 0.1639], ["Ga", 0.8333, 1.0, 0.1639], ["Ga", 0.6667, 0.1667, 0.1639], ["Ga", 0.8333, 0.5, 0.1639], ["Ga", 0.0, 0.8333, 0.1639], ["Ga", 1.0, 0.3333, 0.1639], ["N", 0.0, 0.5, 0.1773], ["N", 0.1667, 0.8333, 0.1773], ["N", 0.0, 0.0, 0.1773], ["N", 0.1667, 0.3333, 0.1773], ["N", 0.3333, 0.6667, 0.1773], ["N", 0.3333, 0.1667, 0.1773], ["N", 0.5, 0.5, 0.1773], ["N", 0.6667, 0.8333, 0.1773], ["N", 0.5, 0.0, 0.1773], ["N", 0.6667, 0.3333, 0.1773], ["N", 0.8333, 0.6667, 0.1773], ["N", 0.8333, 0.1667, 0.1773], ["Ga", 0.0, 0.5, 0.2185], ["Ga", 0.1667, 0.8333, 0.2185], ["Ga", 0.0, 0.0, 0.2185], ["Ga", 0.1667, 0.3333, 0.2185], ["Ga", 0.3333, 0.6667, 0.2185], ["Ga", 0.3333, 0.1667, 0.2185], ["Ga", 0.5, 0.5, 0.2185], ["Ga", 0.6667, 0.8333, 0.2185], ["Ga", 0.5, 0.0, 0.2185], ["Ga", 0.6667, 0.3333, 0.2185], ["Ga", 0.8333, 0.6667, 0.2185], ["Ga", 0.8333, 0.1667, 0.2185], ["N", 0.1667, 0.6667, 0.2319], ["N", 0.3333, 1.0, 0.2319], ["N", 0.1667, 0.1667, 0.2319], ["N", 0.3333, 0.5, 0.2319], ["N", 0.5, 0.8333, 0.2319], ["N", 0.5, 0.3333, 0.2319], ["N", 0.6667, 0.6667, 0.2319], ["N", 0.8333, 1.0, 0.2319], ["N", 0.6667, 0.1667, 0.2319], ["N", 0.8333, 0.5, 0.2319], ["N", 0.0, 0.8333, 0.2319], ["N", 1.0, 0.3333, 0.2319], ["H", 0.3333, 1.0, 0.2534], ["H", 0.1667, 0.1667, 0.2534], ["H", 0.3333, 0.5, 0.2534], ["H", 0.5, 0.8333, 0.2534], ["H", 0.6667, 0.6667, 0.2534], ["H", 0.6667, 0.1667, 0.2534], ["H", 0.8333, 0.5, 0.2534], ["H", 0.0, 0.8333, 0.2534], ["H", 1.0, 0.3333, 0.2534], ["O", 0.7845, 0.2596, 0.7211], ["O", 0.8287, 0.96, 0.7784], ["O", 0.6693, 0.8335, 0.6268], ["O", 0.9458, 0.0628, 0.7334], ["O", 0.0295, 0.4428, 0.6965], ["Ta", 0.425, 0.6579, 0.6532], ["O", 0.9795, 0.3539, 0.9048], ["O", 0.3668, 0.7018, 0.6217], ["O", 0.5014, 0.4633, 0.9615], ["O", 0.3257, 0.1575, 0.8016], ["O", 0.0363, 0.2305, 0.6764], ["O", 0.4835, 0.5328, 0.6317], ["O", 0.701, 0.4165, 0.7743], ["O", 0.5273, 0.8237, 0.6716], ["O", 0.7972, 0.4019, 0.6684], ["O", 0.1727, 0.9498, 0.8452], ["Ta", 0.5049, 0.8353, 0.9425], ["Ta", 0.6581, 0.0162, 0.6526], ["O", 0.9225, 0.2471, 0.8555], ["O", 0.9155, 0.2215, 0.7653], ["O", 0.9268, 0.7041, 0.8055], ["O", 0.2136, 0.8906, 0.7971], ["O", 0.1287, 0.8408, 0.9622], ["Ta", 0.4062, 0.2568, 0.8824], ["O", 0.6467, 0.6356, 0.7917], ["Ta", 0.1007, 0.1738, 0.708], ["O", 0.2096, 0.8399, 0.8945], ["O", 0.8211, 0.8384, 0.8279], ["P", 0.4949, 0.8844, 0.8398], ["O", 0.9501, 0.9742, 0.8722], ["P", 0.9962, 0.8427, 0.9522], ["O", 0.1252, 0.7029, 0.8353], ["O", 0.9302, 0.9181, 0.6275], ["O", 0.5987, 0.0232, 0.8578], ["O", 0.237, 0.1612, 0.7383], ["O", 0.6676, 0.4255, 0.6225], ["O", 0.5578, 0.8787, 0.8136], ["P", 0.7999, 0.8586, 0.6459], ["O", 0.651, 0.8417, 0.9619], ["O", 0.819, 0.6624, 0.7529], ["O", 0.8642, 0.7085, 0.9623], ["O", 0.7136, 0.7569, 0.8762], ["O", 0.4771, 0.1815, 0.7073], ["P", 0.5921, 0.0823, 0.8875], ["O", 0.28, 0.9675, 0.7448], ["O", 0.2331, 0.6344, 0.6663], ["O", 0.3657, 0.1991, 0.9626], ["O", 0.4455, 0.7614, 0.8609], ["O", 0.7207, 0.4594, 0.7217], ["Ta", 0.6655, 0.2999, 0.6972], ["O", 0.9304, 0.7486, 0.8649], ["O", 0.4484, 0.4535, 0.8839], ["Ta", 0.3922, 0.3521, 0.6564], ["O", 0.4991, 0.3212, 0.9196], ["Ta", 0.8438, 0.7845, 0.786], ["O", 0.8452, 0.1883, 0.9614], ["O", 0.3621, 0.2205, 0.6291], ["O", 0.0249, 0.4638, 0.6314], ["O", 0.3526, 0.6915, 0.9615], ["O", 0.9725, 0.6678, 0.6733], ["O", 0.9194, 0.4481, 0.8115], ["P", 0.4992, 0.3287, 0.9516], ["O", 0.1446, 0.3378, 0.9604], ["O", 0.4857, 0.6997, 0.9123], ["O", 0.5193, 0.9923, 0.6276], ["O", 0.2875, 0.2347, 0.6866], ["O", 0.8886, 0.456, 0.8697], ["O", 0.1225, 0.3301, 0.7295], ["O", 0.1955, 0.3523, 0.6312], ["O", 0.2725, 0.9012, 0.6867], ["Ta", 0.782, 0.5482, 0.6513], ["O", 0.4741, 0.4005, 0.8074], ["P", 0.8893, 0.3196, 0.8768], ["O", 0.9047, 0.6478, 0.6223], ["O", 0.7336, 0.2214, 0.8909], ["P", 0.943, 0.0981, 0.7656], ["P", 0.7878, 0.5093, 0.7517], ["O", 0.2363, 0.1178, 0.8945], ["Ta", 0.1554, 0.756, 0.6631], ["O", 0.0969, 0.9979, 0.6982], ["P", 0.3897, 0.2628, 0.825], ["Ta", 0.9926, 0.3393, 0.9447], ["Ta", 0.9657, 0.3673, 0.7335], ["P", 0.8557, 0.8357, 0.8587], ["O", 0.3671, 0.9101, 0.8375], ["O", 0.8052, 0.1384, 0.6286], ["O", 0.6456, 0.1323, 0.6778], ["Ta", 0.5177, 0.646, 0.8776], ["O", 0.0832, 0.1383, 0.7801], ["O", 0.4924, 0.9783, 0.9618], ["O", 0.9928, 0.8524, 0.9205], ["O", 0.9932, 0.4868, 0.9621], ["O", 0.8026, 0.9585, 0.668], ["O", 0.3201, 0.4789, 0.674], ["P", 0.2124, 0.8578, 0.8278], ["Ta", 0.1965, 0.0371, 0.7717], ["O", 0.7056, 0.5248, 0.8335], ["O", 0.2913, 0.2667, 0.8468], ["Ta", 0.9145, 0.5664, 0.8337], ["O", 0.9975, 0.9745, 0.9637], ["O", 0.5243, 0.601, 0.8368], ["Ta", 0.1094, 0.915, 0.886], ["O", 0.6323, 0.3305, 0.9623], ["O", 0.1844, 0.8348, 0.6283], ["O", 0.7538, 0.7135, 0.6585], ["O", 0.4917, 0.2459, 0.8448], ["O", 0.0194, 0.894, 0.7662], ["P", 0.5971, 0.5463, 0.8181], ["O", 0.5784, 0.9777, 0.9093], ["Ta", 0.1086, 0.4175, 0.661], ["O", 0.4787, 0.1201, 0.889], ["O", 0.9359, 0.5122, 0.7486], ["O", 0.5706, 0.4107, 0.6726], ["Ta", 0.2834, 0.05, 0.7102]]}, "definitions": "The barrier for holes is the channel's valence edge less the insulator's, and that for electrons is the insulator's conduction edge less the channel's. By our own rule, the glass's valence edge passes over one filled level for every 20 anions, which in oxides usually puts it 0.2 to 0.7 eV under the highest, and with nitrogen can put it further. Its conduction edge passes over up to as many empty levels that are spread over fewer than ten atoms.", "run_times": ["r²SCAN and HSE06 on the channel's crystal (4 atoms): 11 s on 16 vCPUs (Intel Xeon).", "melt, quench and vibrations of the glass with PET-MAD, 6 runs (105 atoms): 2,458 to 2,575 s each on 4 vCPUs (AMD EPYC).", "r²SCAN relaxation of the glass in the DFT code, 6 runs (105 atoms): 384 to 1,016 s each on 16 vCPUs (AMD EPYC, Intel Xeon).", "levels of the glass in the DFT code, once with HSE06 and twice with dielectric-dependent PBE0, 6 runs (105 atoms): 274 to 601 s each on 16 vCPUs (AMD EPYC, Intel Xeon).", "melt and quench of the insulator on the channel with PET-MAD, 10 runs (282 atoms): 1,013 to 1,696 s each on 16 vCPUs (AMD EPYC, Intel Xeon).", "r²SCAN relaxation of the stack in the DFT code, 10 runs (372 atoms): 425 to 1,345 s each on 16 vCPUs (AMD EPYC, Intel Xeon)."]}